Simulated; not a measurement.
{"formula": "NdIrSi3", "space_group": "I4mm", "property": "plasma frequency and Fermi velocity", "method": {"name": "r²SCAN", "program": "Our DFT code and BoltzTraP2 26.3.1", "known_error": "In our tests on 28 metals, its plasma frequencies missed the measured ones by 13% in the median and were mostly too high, most of all in the magnets Fe and FeSn, at 1.7 and 2.6 times the measured."}, "notes": ["BoltzTraP2 interpolated the bands from 210 irreducible k-points. The sums over the Fermi surface are at 300 K, without spin–orbit coupling. The plasma frequency is Drude's, unscreened. All electrons are taken to have one mean free path λ, which isn't calculated. Correlations that make electrons heavier are left out.", "The remaining notes are on the crystal's structure and ground state.", "Nd is calculated as trivalent, with its 4f electrons held in the core, so their moment and levels are left out. Its PAW file is pslibrary's, regenerated with an added f projector that was set by agreement with VASP.", "The ground state's values with spin–orbit coupling are our DFT code's without it, plus the changes that VASP finds in r²SCAN, since our DFT code can't add it with our PAW files that hold 4f electrons in the core."], "values": {"plasma_frequency_eV": 4.01, "rms_fermi_velocity_1e5_m_per_s": 6.33, "resistivity_times_mean_free_path_1e-16_ohm_m2": 20.5, "lowest_plasma_frequency_eV": 3.9, "highest_plasma_frequency_eV": 4.07, "resistivity_times_mean_free_path_along_best_axis_1e-16_ohm_m2": 20.1, "resistivity_times_mean_free_path_along_worst_axis_1e-16_ohm_m2": 20.7}, "structure": {"cell": {"a": 4.246, "c": 9.818}, "sites": [["Nd", "2a", 0, 0, 0], ["Ir", "2a", 0, 0, 0.3445], ["Si", "2a", 0, 0, 0.5848], ["Si", "4b", 0, 0.5, 0.2357]], "relaxed_in": "r²SCAN", "starting_structure": "a calculated one from the Materials Project"}, "ground_state": {"method": "r²SCAN", "program": "our DFT code", "energy_above_hull_meV_per_atom": 0, "magnetic_order_without_4f_moments": "none"}, "notes_on_the_results": {"notes": ["The plasma frequency is 4.07 eV in the ab plane and 3.90 along c, with a root mean square of 4.01. On their own k-mesh, these sums have 0.27 states per eV and atom at the Fermi level.", "The resistivity times λ is 20.7 × 10⁻¹⁶ Ω m² in the ab plane and 20.1 along c, with a harmonic mean of 20.5."]}, "run_times": {"this_property": ["Our DFT code, r²SCAN single point with band energies, 3 runs (5 atoms, 512 k-points): from 11 s (bands at 89 k-points) to 29 s (bands at 210 k-points) on 4 vCPUs, summing to 65 s.", "BoltzTraP2, band interpolation and Boltzmann transport, 2 runs (5 atoms, 3 bands): 7 s (89 irreducible k-points) and 7 s (210 irreducible k-points) on 4 vCPUs (AMD EPYC).", "Together these used 5.3 vCPU-minutes."]}}